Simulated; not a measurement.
{"formula": "Ca3P3N7", "space_group": "P2/c", "property": "Seebeck coefficient against doping and temperature", "of": {"carriers": "holes"}, "method": {"name": "Boltzmann equation at a constant relaxation time, on HSE06's bands with spin–orbit coupling, as our own script fitted them to its levels and r²SCAN's", "program": "The DFT code and BoltzTraP2 26.3.1", "known_error": "In our only tests with gaps over 1 eV in r²SCAN, on three oxides and TiCoSb, whose gaps reach 2.2 eV, it fell short of all 14 measured coefficients, typically by a third."}, "notes": ["BoltzTraP2 interpolated the bands from 241 k-points that symmetry leaves distinct, and misses further points near the edges by about 2 meV.", "Each mass is that of one parabolic band with as many holes and the same conductivity or Seebeck coefficient.", "While one sign of carrier conducts, the coefficient depends on how the relaxation time changes with energy, and not on its length. The second set of values has scattering in proportion to the density of states, which in doped crystals missed measurements by more, nearly always falling short, and sometimes had the wrong sign.", "The highest power factor is sought among the dopings of 10¹⁷ to 10²¹ per cm³ that give the coefficient the carriers' own sign, and leave the Fermi level within 0.5 eV of the gap.", "Doping only moves the Fermi level in the static crystal's bands, which is crude at 10²¹ per cm³. Phonon drag and polarons are left out, and whether the crystal can be so doped or so heated isn't calculated.", "The remaining notes are on the crystal's structure and ground state.", "The gap in r²SCAN is typically 20 to 30% too narrow, by our tests."], "caution": "Some of these results are doubtful; see the notes after them.", "structure": {"cell": {"a": 6.635, "b": 7.141, "c": 7.005, "beta": 104.67}, "sites": [["Ca", "2e", 0, 0.0276, 0.25], ["Ca", "4g", 0.2328, 0.4011, 0.935], ["P", "2f", 0.5, 0.1419, 0.25], ["P", "4g", 0.3197, 0.2102, 0.5754], ["N", "2f", 0.5, 0.6954, 0.25], ["N", "4g", 0.0969, 0.2886, 0.5728], ["N", "4g", 0.3192, 0.0196, 0.0976], ["N", "4g", 0.3791, 0.2805, 0.3684]], "relaxed_in": "r²SCAN", "starting_structure": "a guess, made by putting other elements into another crystal's structure, and relaxing or resizing it with learned potentials"}, "values": {"net_doping_per_cm3": [1e+18, 1e+19, 1e+20, 1e+21], "seebeck_coefficient_microvolt_per_K": {"300 K": [647, 449, 256, 83], "600 K": [721, 523, 325, 133], "900 K": [756, 558, 359, 163]}, "seebeck_coefficient_with_scattering_by_density_of_states_microvolt_per_K": {"300 K": [586, 389, 206, 67], "600 K": [684, 486, 290, 107], "900 K": [724, 526, 328, 135]}, "seebeck_coefficient_by_axis_microvolt_per_K": {"best conducting": {"300 K": [650, 452, 259, 81], "600 K": [720, 521, 323, 130], "900 K": [753, 554, 356, 160]}, "second": {"300 K": [648, 450, 259, 88], "600 K": [728, 530, 332, 140], "900 K": [761, 563, 365, 166]}, "third": {"300 K": [596, 398, 205, 46], "600 K": [678, 480, 284, 111], "900 K": [748, 550, 354, 183]}}, "conductivity_over_relaxation_time_1e18_per_ohm_m_s": {"300 K": [0.017, 0.17, 1.7, 16], "600 K": [0.016, 0.16, 1.5, 14], "900 K": [0.014, 0.14, 1.4, 12]}, "conductivity_over_relaxation_time_by_axis_1e18_per_ohm_m_s": {"best conducting": {"300 K": [0.03, 0.3, 3.0, 28], "600 K": [0.027, 0.27, 2.7, 25], "900 K": [0.024, 0.24, 2.3, 21]}, "second": {"300 K": [0.019, 0.19, 1.9, 18], "600 K": [0.018, 0.18, 1.8, 17], "900 K": [0.016, 0.16, 1.6, 15]}, "third": {"300 K": [0.0026, 0.026, 0.23, 1.2], "600 K": [0.0015, 0.015, 0.15, 1.0], "900 K": [0.0012, 0.012, 0.12, 0.96]}}, "fermi_level_below_the_valence_band_top_eV": {"300 K": [-0.13, -0.07, 0.0, 0.1], "600 K": [-0.31, -0.19, -0.07, 0.08], "900 K": [-0.52, -0.34, -0.16, 0.05]}, "conductivity_mass_in_electron_masses": {"300 K": [1.6, 1.6, 1.6, 1.8], "600 K": [1.8, 1.8, 1.8, 2.0], "900 K": [2.1, 2.1, 2.1, 2.3]}, "seebeck_mass_in_electron_masses": {"300 K": [3.3, 3.3, 3.3, 2.9], "600 K": [2.9, 2.9, 2.9, 2.6], "900 K": [2.5, 2.5, 2.5, 2.3]}, "highest_power_factor_over_relaxation_time_1e10_W_per_m_K2_s": {"300 K": 15, "600 K": 27, "900 K": 34}, "doping_at_that_power_factor_per_cm3": {"300 K": 4e+20, "600 K": 6e+20, "900 K": 8e+20}, "seebeck_coefficient_at_that_power_factor_microvolt_per_K": {"300 K": 155, "600 K": 174, "900 K": 182}, "gap_of_these_bands_eV": 4.6}, "ground_state": {"method": "r²SCAN", "program": "dft", "energy_above_hull_meV_per_atom": 16, "magnetic_order": "none"}, "notes_on_the_results": {"notes": ["The bands are r²SCAN's, corrected by a fit to HSE06's own levels at 36 k-points. Near the edges the fit misses a point that is left out of it by about 5 meV, on average.", "The bands have a gap of 4.60 eV, against a gap of 3.67 eV in r²SCAN with spin–orbit coupling.", "Within 0.3 eV of their top, the valence bands have maxima at a point near k = (0.07, 0.5, −0.47) (2 valleys). Here k is in the reciprocal axes of the conventional cell. Valleys with a barrier of under 15 meV between them count as one.", "The values without an axis are for grains of all orientations side by side. In so low a symmetry the axes are the conductivity's principal ones, which are found anew at each doping and temperature. It can conduct under 5% as well along the third as it does at best, so the coefficient there is of little use."]}, "run_times": {"this_property": ["r²SCAN+SOC single point with band energies, 7 runs (26 atoms, 36 k-points): from 19 s (bands at 6 k-points) to 1.7 min (bands at 61 k-points) on 16 vCPUs, summing to 6.8 min.", "Gaussian-process model of a hybrid's correction to the bands, 3 runs: 1 to 2 s each on 4 vCPUs, summing to 4 s.", "HSE06+SOC single point with band energies, 2 runs (26 atoms, 12 k-points, light settings): 98 s (bands at 18 k-points) and 3.4 min (bands at 12 k-points) on 16 vCPUs.", "BoltzTraP2, band interpolation and Boltzmann transport (26 atoms, 13 bands, 241 irreducible k-points): 5 s on 4 vCPUs (AMD EPYC).", "BoltzTraP2, band interpolation and search for valleys (26 atoms, 13 bands, 241 irreducible k-points): 3 s on 4 vCPUs (AMD EPYC).", "Together these used 3.2 vCPU-hours."]}}